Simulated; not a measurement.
{"material": "amorphous Si₅₇Ca₂₂Al₂₁ oxynitride with 21% N", "nominal_atomic_percent": {"Al": 8.35, "Ca": 8.74, "N": 12.65, "O": 47.6, "Si": 22.66}, "how_its_cells_were_made": "The learned potential PET-MAD-S 1.6 cooled 6 melts of about 100 atoms (starting temperature 3900 to 4200 K) at 85 to 93 K/ps, with its pressure corrected to DFT's, to 45% of their starting temperature, and then to 300 K in a few ps. VASP, in r²SCAN+rVV10 without spin, then relaxed each glass's atoms and volume at 0 K. Springs kept the hot anions from pairing. So fast a quench leaves more disorder than a real glass has, and the composition may really crystallise or unmix.", "cells": 6, "density": {"method": "The volume that VASP's r²SCAN+rVV10 gave after the learned potential's quench.", "known_error": "It was 4% from the measured density (root mean square) in 45 oxide glasses and dense films.", "g_per_cm3": 2.77}, "thermal_conductivity": {"method": "Calculated by the harmonic theory of Allen and Feldman, in r²SCAN+rVV10 without spin, by our plane-wave PAW DFT code. That relaxed each cell's atoms again at its volume, to 0.003 eV/Å, and found its force constants by perturbation theory, at 500 eV and Γ. They were interpolated to 4×4×4 wavevectors, with the long-ranged forces of the Born charges. A mode's diffusivity sums its couplings to the others by the heat flux, and we gave that sum's delta function a Gaussian's standard deviation of 1.4 to 1.5 meV, which is four spacings of the lower half of the modes. The modes have Bose–Einstein statistics, and the structure is frozen at every temperature. Anharmonicity, the long free paths of sound waves, any electrons' heat and a film's interfaces are left out.", "known_error": "It usually reads low, and it failed its check on films. For about 55 bulk oxide glasses at room temperature, it gave a median 0.8 of the measured value, and 0.65 to 1.1 for eight in ten. About a quarter of those were measured as diffusivities, which we multiplied by our own heat capacities. For 19 oxide and nitride films the median was 0.8 too, but that range was 0.5 to 1.6, and it predicted the changes between one laboratory's films no better than assuming none. In–Zn and In–Ga–Zn oxides read 0.45 to 0.75, and no oxide of Hf or Zr could be checked. Other temperatures are nearly unchecked, and the cold values can be much lower still, as Si₃N₄'s was at 100 K.", "numerical_tests": "In tests on three to fourteen oxide cells each, other k-points, a higher cutoff or HSE06 moved the value at 300 K by under 2%. Twice the atoms moved Al₂O₃'s by 2%, and SiO₂'s by −1 ± 8%. VASP's force constants, with our own sum, agreed within 3% in two cells.", "at_300_k_w_per_m_k": 0.96, "its_standard_error_over_the_cells": 0.02, "by_cell_at_300_k_w_per_m_k": {"1": 0.986, "2": 0.933, "3": 1.05, "4": 0.921, "5": 0.941, "6": 0.932}, "thermal_diffusivity_at_300_k_mm2_per_s": 0.475, "by_temperature_w_per_m_k": {"100 K": 0.452, "150 K": 0.65, "200 K": 0.789, "250 K": 0.888, "300 K": 0.96, "400 K": 1.06, "500 K": 1.11, "600 K": 1.15}}, "minimum_thermal_conductivity": {"method": "Cahill and Pohl's formula, for comparison, with the speeds of sound from Voigt's averages of VASP's r²SCAN+rVV10 elastic constants. For those a learned potential proposed how the ions follow a strain.", "known_error": "For about 75 oxides and nitrides, the value at 300 K was a median 1.0 times the measured one, and 0.7 to 1.6 for eight in ten. Such cells' Young's moduli average about a fifth under the measured ones, so the speeds are probably a tenth low.", "longitudinal_and_transverse_speeds_km_per_s": [6.58, 3.69], "at_300_k_w_per_m_k": 1.2, "at_high_temperature_w_per_m_k": 1.4}, "thermodynamics": {"method": "Our harmonic sums over the same r²SCAN+rVV10 modes of our DFT code, at constant volume.", "known_error": "They weren't checked against measurements. They leave out anharmonicity, expansion, the glass transition and the configurational entropy.", "heat_capacity_j_per_g_k": {"100 K": 0.255, "150 K": 0.409, "200 K": 0.538, "250 K": 0.644, "300 K": 0.731, "400 K": 0.858, "500 K": 0.941, "600 K": 0.996}, "vibrational_entropy_at_300_k_j_per_k_and_mole_of_atoms": 14.6, "zero_point_energy_mev_per_atom": 94.9}, "vibrations": {"method": "Our sums over the same harmonic r²SCAN+rVV10 modes and Allen–Feldman diffusivities of our DFT code, with the cells pooled. A participation ratio is 1 where all atoms share a mode's energy equally.", "known_error": "They weren't checked against measurements. In four cells of various glasses, VASP's wavenumbers agreed within about 5 cm⁻¹ (root mean square). So small a cell describes the lowest band poorly, and overstates a localised mode's participation ratio.", "columns": ["per cent of the modes", "their mean diffusivity in mm²/s", "per cent of the conductivity at 300 K", "their mean participation ratio at Γ", "per cent of the infrared intensity at Γ, by the Born charges of every cell"], "by_wavenumber_per_cm": {"0 to 100": [4.5, 0.926, 13.9, 0.29, 0.7], "100 to 200": [13.4, 0.644, 27.6, 0.37, 2.4], "200 to 300": [14.1, 0.54, 22.6, 0.44, 3.8], "300 to 400": [13.3, 0.448, 15.8, 0.48, 6.0], "400 to 500": [11.7, 0.35, 9.5, 0.44, 9.6], "500 to 600": [7.5, 0.276, 4.0, 0.36, 5.5], "600 to 700": [6.8, 0.245, 2.6, 0.3, 6.7], "700 to 800": [6.4, 0.173, 1.4, 0.25, 9.1], "800 to 900": [5.3, 0.118, 0.6, 0.15, 12.9], "900 to 1000": [7.3, 0.169, 0.9, 0.17, 22.2], "1000 to 1100": [6.3, 0.223, 0.8, 0.17, 14.2], "1100 to 1200": [2.8, 0.179, 0.2, 0.07, 5.7], "1200 to 1300": [0.5, 0.097, 0.0, 0.03, 1.2]}}, "dielectric_response": {"method": "Perturbation theory in r²SCAN+rVV10 by our DFT code, on a shifted 2×2×2 mesh, with the ions' part from the harmonic modes at Γ. One soft mode can dominate that part in a cell, so these are medians over every cell.", "known_error": "These weren't themselves checked against measurements. In 356 oxide cells both constants were a median 2% above those of a method in VASP, whose static constant erred by about 25% against measured oxides. That one was 1.6 to 1.8 times too high for five of nine films with much La or Zr, and only 0.4 to 0.6 of the four highest measured constants, those of Nb₂O₅, SrTa₂O₆, LaLuO₃ and a bismuth borate.", "electronic_dielectric_constant": 2.82, "static_dielectric_constant": 7.76, "mean_born_charges_e": {"Al": 2.69, "Ca": 2.38, "N": -2.11, "O": -1.81, "Si": 3.09}}, "run_times": ["r²SCAN+rVV10 relaxation, perturbation theory with a field and Allen–Feldman sums in our DFT code, 6 runs (98 to 103 atoms): 371 to 470 s each on 16 vCPUs (AMD EPYC)."]}